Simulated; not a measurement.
{"formula": "AgCd2GaSe4", "space_group": "Pmn2_1", "property": "quasiparticle band gap", "method": {"name": "G₀W₀ from r²SCAN with the DFT code's correction for the incomplete basis, without phonons or spin–orbit coupling, but for the values that name the coupling", "program": "The DFT code, with the basis correction from", "known_error": "In our tests on 29 compounds of Ag, G₀W₀ from r²SCAN with the basis correction and the self-energy's diagonal alone missed 16 measured band gaps by 0.2 eV on average (by 7% in the median) and by 0.4 at worst, and was too wide in 4 and too narrow in 12. It lay from 0.27 eV below to 0.70 eV above the 13 measured optical gaps, which excitons can lower, and differed from them by 9% in the median. Spin–orbit coupling was included in those tests."}, "notes": ["For the gap with spin–orbit coupling, each band edge is moved as the coupling moves it in r²SCAN."], "values": {"band_gap_eV": 1.82, "gap_type": "direct", "valence_top_at": "Γ", "conduction_bottom_at": "Γ", "least_direct_gap_eV": 1.82, "numerical_error_eV": 0.25, "quasiparticle_weight_at_valence_top": 0.76, "quasiparticle_weight_at_conduction_bottom": 0.8, "gap_between_the_same_states_in_r²SCAN_eV": 1.02, "gap_between_the_same_states_with_bare_exchange_eV": 7.1, "band_gap_with_spin_orbit_eV": 1.76, "least_direct_gap_with_spin_orbit_eV": 1.76}, "measured": ["Measured: band gap 1.7 eV (293 K, optical absorption edge)."], "structure": {"cell": {"a": 8.481, "b": 7.217, "c": 6.912}, "sites": [["Ag", "2a", 0, 0.1579, 0], ["Cd", "4b", 0.2466, 0.3252, 0.495], ["Ga", "2a", 0, 0.8228, 0.4997], ["Se", "2a", 0, 0.1367, 0.6183], ["Se", "2a", 0, 0.822, 0.1513], ["Se", "4b", 0.2369, 0.6744, 0.6128]], "relaxed_in": "r²SCAN+rVV10", "starting_structure": "a calculated one from the Open Quantum Materials Database"}, "ground_state": {"method": "r²SCAN+rVV10", "program": "dft", "energy_above_hull_meV_per_atom": 2, "band_gap_eV": 0.98, "magnetic_order": "none"}, "notes_on_the_results": {"notes": ["G₀W₀ starts from r²SCAN without rVV10, whose gap on this structure is 1.02 eV.", "On 32 k-points, with the screening and the empty bands cut off at 100 eV, G₀W₀'s gap is an unconverged 1.54 eV between the final edge states. Extrapolating the mesh, from 16 and 32 points, changes that by +0.06 eV. The DFT code's own correction for the incomplete basis, taken from two further runs on that finer mesh, one without it and one with it and with the program's own choice of bands and screening cutoff, changes it by +0.22 eV. The numerical error is about ±0.25 eV, mostly from the basis. The basis's share of that error isn't measured for this crystal, but is taken as 40% of the correction, and at least 0.25 eV.", "The compact d levels of Ag converge very slowly with the basis in GW, so where they form a band edge, the gap rests on the DFT code's correction for that basis, and may be off by a few tenths of an eV.", "As is usual, this G₀W₀ takes only the self-energy's diagonal, and linearises the quasiparticle equation. The weights Z are from the runs without the basis correction.", "The DFT code gives the quasiparticle levels and their correction for the basis, and our own scripts extrapolate them in k-points and interpolate them onto a denser mesh of k-points."]}, "run_times": {"this_property": ["G₀W₀@r²SCAN quasiparticle energies with their ground state, 2 runs (16 atoms, 1,097 bands, 100 eV screening cutoff): 51 s (2×2×2 k-mesh) and 2.2 min (16 k-points) on 16 vCPUs (Intel Xeon).", "G₀W₀@r²SCAN quasiparticle energies with their ground state (16 atoms, 32 k-points, 1,097 bands, 100 eV screening cutoff): 95 s on 60 vCPUs (Intel Xeon).", "G₀W₀@r²SCAN quasiparticle energies without the basis correction, with their ground state (16 atoms, 32 k-points, 1,097 bands, 100 eV screening cutoff): 5.3 min on 4 vCPUs (Intel Xeon).", "G₀W₀@r²SCAN quasiparticle energies with the basis correction, with their ground state (16 atoms, 32 k-points, 686 bands, 100 eV screening cutoff): 3.9 min on 4 vCPUs (Intel Xeon).", "r²SCAN single point, 2 runs (16 atoms): 20 s (24 k-points) and 45 s (96 k-points) on 4 vCPUs (AMD EPYC).", "r²SCAN single point with band energies (16 atoms, 24 k-points, bands at 54 k-points): 28 s on 16 vCPUs (AMD EPYC).", "r²SCAN single point with band energies (16 atoms, 24 k-points, bands at 4 k-points): 25 s on 4 vCPUs (AMD EPYC).", "r²SCAN+SOC single point with band energies (16 atoms, 24 k-points, with a search for the band edges over many further k-points): 53 s on 16 vCPUs (Intel Xeon).", "Together these used 3.5 vCPU-hours."]}}